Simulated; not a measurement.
{"formula": "Ti2RhCu", "space_group": "P4/mmm", "property": "magnetic ground state among collinear orders", "method": {"name": "r²SCAN", "program": "dft", "known_error": "On metals with no moment on V to Ni or in an f shell in our tests, it told rightly whether a magnet has a net moment or is an antiferromagnet in 4 of 7, gave moments to 7 of 18 that have no magnetic order, and made weak magnets' moments several times too large. Its competing phases and elements may have used any of our builds. Put on one zero, their energies agreed within 0.13 meV per atom in nine of ten, but about one magnetic run in fifty ended in another state."}, "notes": ["The moments are spins alone, and a site's is that within a sphere whose radius is about 0.4 of its atom's shortest bond."], "caution": "Some of these results are doubtful; see the notes after them.", "structure": {"cell": {"a": 2.983, "c": 6.522}, "sites": [["Ti", "2g", 0, 0, 0.2536], ["Rh", "1c", 0.5, 0.5, 0], ["Cu", "1d", 0.5, 0.5, 0.5]], "relaxed_in": "r²SCAN", "starting_structure": "a calculated one from the Alexandria database"}, "values": {"magnetic_order": "antiferromagnetic", "kind_of_order_is_decided_in_this_method": true, "net_moment_μB_per_formula_unit": 0.0, "site_moments_μB": {"Ti": [0.47, -0.47]}, "list_of_orders": [{"order": "the ground state's order (spins opposed in all of the Ti–Ti pairs at 3.11 Å and all at 3.23 Å)", "energy_meV_per_magnetic_atom": -15.7}, {"order": "spins opposed in all of the Ti–Ti pairs at 3.11 Å and none at 3.23 Å", "energy_meV_per_magnetic_atom": -2.8}, {"order": "no moments", "energy_meV_per_magnetic_atom": 0}]}, "ground_state": {"method": "r²SCAN", "program": "dft", "energy_above_hull_meV_per_atom": 65}, "notes_on_the_results": {"notes": ["By their coarse meshes of k-points, the list's energies can be several meV off.", "Spins are parallel out to 2.98 Å, and opposed in all of the Ti–Ti pairs at 3.21 Å and in all at 3.31 Å. The spins form alternating (001) layers, 3.3 Å apart. DFT often gives a metal weak moments that the real one lacks, so this one's may not be real.", "This is the lowest state found from nine collinear starts. The list's distances and energies, per Ti, are from rougher runs with fewer k-points, on the structure relaxed from parallel spins. With the two compared states relaxed and with the full k-points, this state lies 24 meV per Ti below the state without moments."]}}